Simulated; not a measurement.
{"formula": "NiMn4O8", "space_group": "C2/m", "property": "Bader charges", "method": {"name": "r²SCAN+U (U = 2.4 eV on Ni and 1.7 eV on Mn), with Bader's analysis of the density", "program": "our DFT code", "known_error": "In our tests on over 100 crystals, our DFT code's and VASP's mean charges of an element differed by 0.01 e in the median, and by about 0.3 e at most, in perchlorates, where our DFT code's match a calculation with all the electrons."}, "notes": ["Sites are numbered by element in the order of the structure's list, and are given only where an element's atoms differ by 0.05 e or more.", "A Bader charge is not an oxidation state: in a salt it's usually smaller, and in an alloy it also counts how the atoms share the space.", "Our own script averages the atoms' charges, and gives any maximum of the density on a bond between two like atoms of a non-metal or metalloid to those atoms.", "The remaining notes are on the crystal's structure and ground state.", "In our tests on oxides, the gap in r²SCAN with a U missed measured ones by 0.5 eV on average, and was about as often too wide as too narrow.", "r²SCAN+U can choose the wrong magnetic order, or give one to a crystal that really has none."], "caution": "The crystal's structure or ground state is in some doubt; see the notes after the results.", "structure": {"cell": {"a": 9.719, "b": 5.674, "c": 6.759, "beta": 128.57}, "sites": [["Ni", "2a", 0, 0, 0], ["Mn", "4h", 0, 0.2521, 0.5], ["Mn", "4i", 0.2714, 0, 0.0047], ["O", "4i", 0.0196, 0, 0.7073], ["O", "4i", 0.4997, 0, 0.6912], ["O", "8j", 0.2074, 0.2308, 0.1422]], "relaxed_in": "r²SCAN+U (U = 2.4 eV on Ni and 1.7 eV on Mn)", "starting_structure": "a calculated one from the Alexandria database"}, "values": {"mean_charges_e": {"Ni": 1.37, "Mn": 1.9, "O": -1.12}, "charges_of_unlike_sites_e": {"Mn1": 1.83, "Mn2": 1.97, "O1": -1.17, "O2": -1.08, "O3": -1.11}, "mean_basin_volumes_Å3": {"Ni": 9.4, "Mn": 7.7, "O": 13.2}}, "ground_state": {"method": "r²SCAN+U", "program": "our DFT code", "energy_above_hull_meV_per_atom": 61, "magnetic_order": "ferrimagnetic"}, "notes_on_the_results": {"notes": ["The remaining notes are on the crystal's structure and ground state.", "Learned potentials relaxed some other structures of this formula and put them higher, and DFT didn't calculate them, so one may still be lower."]}, "run_times": {"this_property": ["Our DFT code, r²SCAN+U single point with Bader charges (13 atoms, 294 k-points, spin-polarised): 35 s on 16 vCPUs (AMD EPYC)."]}}